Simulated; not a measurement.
{"formula": "C18H14N2O2", "space_group": "P-1", "property": "refractive index and optical absorption", "method": {"name": "r²SCAN+rVV10 by independent particles, moved to HSE06's gap, without excitons, local fields, phonons or spin–orbit coupling", "program": "dft", "known_error": "In our tests on three crystals of molecules or rare-gas atoms the refractive index was 6 to 9% too high, partly because their relaxed cells are denser than the measured ones."}, "notes": ["Local fields, which are strong in a molecule or a molecular ion, would lower the index most along its bonds, and can halve the birefringence, though they hardly changed a carbonate's.", "The onsets rest on HSE06's gap, which is too narrow in such crystals, and leave out excitons, which lower a real edge and so take back much of that error, or reverse it. In our two tests, that gap lay 0.3 and 0.4 eV above the measured edge of absorption.", "Coordinates of k are in the reciprocal axes of the conventional cell.", "The remaining notes are on the crystal's structure and ground state.", "In a crystal of molecules, the gap in r²SCAN+rVV10 was typically 35 to 45% narrower than by G₀W₀ in our tests."], "structure": {"cell": {"a": 5.425, "b": 8.504, "c": 14.934, "alpha": 84.85, "beta": 86.51, "gamma": 74.69}, "sites": [["C", "2i", 0.0318, 0.3809, 0.3884], ["C", "2i", 0.0547, 0.8609, 0.2786], ["C", "2i", 0.0649, 0.1118, 0.3415], ["C", "2i", 0.07, 0.1812, 0.0871], ["C", "2i", 0.109, 0.6808, 0.1632], ["C", "2i", 0.1545, 0.2525, 0.3372], ["C", "2i", 0.1427, 0.9017, 0.6006], ["C", "2i", 0.1701, 0.1808, 0.013], ["C", "2i", 0.1628, 0.0839, 0.7902], ["C", "2i", 0.1795, 0.6296, 0.5559], ["C", "2i", 0.224, 0.713, 0.2381], ["C", "2i", 0.2188, 0.5471, 0.1146], ["C", "2i", 0.2281, 0.0565, 0.5935], ["C", "2i", 0.2639, 0.7711, 0.5504], ["C", "2i", 0.2921, 0.1907, 0.924], ["C", "2i", 0.4552, 0.613, 0.2656], ["C", "2i", 0.4518, 0.4451, 0.1433], ["C", "2i", 0.4299, 0.5227, 0.7828], ["H", "2i", -0.0199, 0.1828, 0.1526], ["H", "2i", 0.0989, 0.4907, 0.3839], ["H", "2i", 0.1288, 0.5211, 0.057], ["H", "2i", 0.2308, 0.1053, 0.5233], ["H", "2i", 0.2745, 0.5292, 0.5158], ["H", "2i", 0.3195, 0.2593, 0.2937], ["H", "2i", 0.2502, 0.6037, 0.7611], ["H", "2i", 0.3291, 0.9955, 0.2474], ["H", "2i", 0.3683, 0.2986, 0.9156], ["H", "2i", 0.4209, 0.0341, 0.6188], ["H", "2i", 0.4248, 0.7813, 0.5055], ["H", "2i", 0.4524, 0.083, 0.9151], ["H", "2i", 0.4606, 0.6626, 0.8923], ["H", "2i", 0.4548, 0.362, 0.6762], ["O", "2i", 0.0557, 0.1876, 0.6383], ["O", "2i", 0.3426, 0.9617, 0.7893], ["N", "2i", 0.1203, 0.1981, 0.8519], ["N", "2i", 0.185, 0.9817, 0.2913]], "relaxed_in": "r²SCAN+rVV10", "starting_structure": "a measured one from the Crystallography Open Database"}, "values": {"refractive_index_at_long_wavelengths": 1.81, "electronic_permittivity": 3.27, "refractive_index_at_589_nm": 1.86, "refractive_index_at_589_nm_by_polarisation": {"at 46° from c": 1.74, "at 18° from a": 1.79, "at 48° from b": 2.03}, "birefringence_at_long_wavelengths": 0.26, "birefringence_at_589_nm": 0.297, "abbe_number": 20, "onset_of_direct_absorption_at_1_per_μm_eV": 3.62, "onset_above_band_gap_eV": 0.12, "onset_of_direct_absorption_at_10_per_μm_eV": 3.73, "direct_absorption_at_589_nm_per_μm": 0, "efficiency_of_an_ideal_solar_cell_0.5_μm_thick_by_direct_absorption_percent": 0.7}, "ground_state": {"method": "r²SCAN+rVV10", "program": "dft", "energy_above_hull_meV_per_atom": 267, "magnetic_order": "none"}, "notes_on_the_results": {"notes": ["Every transition is moved up by 0.84 eV, which makes the least direct gap 3.62 eV, as in HSE06. The band gap in HSE06 is 3.49 eV, and without phonons nothing is absorbed between the two.", "The transition across r²SCAN+rVV10's least direct gap, at a point near k = (−0.33, 0.06, 0.25), is weak: its Kane energy 2|p|²/m is 0.05 eV, as a mean over polarisations. The first transition at that point whose mean Kane energy is 1 eV or more lies 1.70 eV higher.", "Some polarisation reaches 1 per μm at 3.62 eV, and at 3.70 eV all of them do, a spread of 0.09 eV. The first polarisation lies at 36° from b and the last at 46° from c, 90° apart.", "Up to 11 eV, the mean ε₂, smoothed by 0.1 eV, has 6 peaks, of which the lowest in energy and the most prominent are 0.81 at 3.8 eV, 5.1 at 5.5 eV, 3.8 at 6.3 eV and 2.3 at 7.9 eV.", "The remaining notes are on the crystal's structure and ground state.", "Its volume ends 6% smaller than in the measured structure from which it began. The calculation leaves out thermal and zero-point expansion."]}, "run_times": {"this_property": ["HSE06 single point with band energies (72 atoms, 18 k-points, bands at 8 k-points): 77 s on 32 vCPUs (Intel Xeon).", "r²SCAN+rVV10 single point with independent-particle optics (72 atoms, 30 k-points, 274 bands, k·p interpolation between the k-points): 51 s on 16 vCPUs (Intel Xeon).", "r²SCAN+rVV10 single point with independent-particle optics (72 atoms, 30 k-points, 1 k-point for the optics, 99 empty bands): 26 s on 16 vCPUs (AMD EPYC).", "Together these used 62 vCPU-minutes."]}}